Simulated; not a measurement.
{"material": "amorphous Si₈₉La₁₁ oxynitride with 21% N", "nominal_atomic_percent": {"La": 3.99, "N": 13.39, "O": 50.38, "Si": 32.24}, "how_its_cells_were_made": "The learned potential PET-MAD-S 1.6 cooled 6 melts of about 102 atoms (starting temperature 3800 to 4400 K) at 85 to 96 K/ps, with its pressure corrected to DFT's, to 45% of their starting temperature, and then to 300 K in a few ps. VASP, in r²SCAN+rVV10 without spin, then relaxed each glass's atoms and volume at 0 K. Springs kept the hot anions from pairing. So fast a quench leaves more disorder than a real glass has, and the composition may really crystallise or unmix.", "cell": "Number 5 of 6. One cell's values scatter about the glass's.", "atoms_in_the_cell": {"La": 4, "N": 14, "O": 51, "Si": 33}, "structure": {"method": "A learned potential's quench, last relaxed in r²SCAN+rVV10 by our DFT code.", "cubic_cell_side_angstrom": 11.052, "positions_angstrom": {"La": [[2.49, 0.72, 1.11], [8.27, 9.6, 5.7], [10.5, 9.6, 2.53], [0.87, 5.84, 8.2]], "N": [[8.26, 8.23, 9.85], [6.02, 1.5, 9.24], [4.6, 8.24, 1.09], [4.34, 5.36, 1.49], [5.04, 1.78, 0.7], [4.33, 2.95, 2.91], [4.09, 8.78, 9.35], [6.63, 6.54, 0.37], [1.52, 1.92, 10.15], [1.97, 8.97, 7.69], [3.29, 0.37, 8.52], [2.33, 9.87, 10.72], [2.22, 4.64, 3.43], [4.36, 7.64, 6.86]], "O": [[9.62, 8.05, 4.09], [7.96, 5.49, 9.29], [9.19, 2.16, 3.27], [5.01, 1.8, 6.99], [5.9, 4.11, 10.44], [10.67, 6.93, 10.49], [6.22, 7.34, 8.65], [5.71, 10.11, 7.89], [1.72, 9.58, 2.74], [1.33, 2.04, 7.29], [7.35, 3.22, 7.07], [2.62, 7.17, 0.16], [5.74, 3.06, 5.05], [6.57, 3.92, 1.8], [3.16, 3.04, 5.37], [8.42, 2.76, 9.76], [8.66, 10.69, 3.5], [0.92, 4.19, 5.93], [7.16, 7.67, 5.62], [6.25, 10.38, 4.96], [10.59, 9.95, 6.33], [6.69, 1.49, 2.93], [0.68, 10.97, 8.61], [9.84, 9.49, 0.1], [2.83, 7.17, 2.85], [10.23, 4.53, 8.64], [9.51, 4.67, 0.15], [0.66, 5.61, 1.4], [10.64, 8.56, 8.57], [0.29, 0.78, 2.32], [5.37, 6.01, 4.8], [0.13, 3.37, 2.45], [8.03, 0.09, 10.34], [9.89, 2.68, 6.59], [8.03, 5.86, 3.95], [7.18, 9.24, 1.03], [2.53, 3.45, 0.95], [3.82, 3.06, 9.61], [2.2, 8.24, 5.07], [4.15, 0.82, 4.3], [8.01, 1.26, 5.36], [4.16, 9.35, 3.65], [0.43, 1.92, 4.69], [9.48, 6.81, 1.82], [8.34, 0.92, 7.88], [1.87, 4.74, 9.69], [6.43, 7.58, 2.95], [5.17, 4.71, 7.07], [10.68, 5.61, 3.82], [3.77, 10.09, 6.06], [2.99, 5.63, 5.98]], "Si": [[2.35, 4.41, 5.12], [9.41, 6.58, 3.49], [1.72, 1.21, 8.65], [5.91, 5.0, 0.76], [5.21, 8.49, 8.15], [3.37, 4.12, 2.21], [4.36, 2.4, 4.48], [9.02, 4.29, 9.67], [9.95, 8.29, 9.98], [5.21, 2.6, 10.31], [0.65, 4.83, 2.82], [2.72, 8.63, 3.55], [6.73, 6.8, 4.36], [7.7, 1.35, 9.35], [8.15, 9.63, 10.86], [8.42, 2.05, 6.69], [5.76, 2.48, 2.02], [3.58, 6.87, 1.45], [5.78, 3.24, 6.65], [0.37, 2.63, 6.15], [4.97, 0.61, 8.15], [3.45, 8.58, 10.89], [2.37, 3.36, 10.33], [10.31, 5.94, 0.7], [3.04, 8.68, 6.39], [7.24, 6.83, 9.81], [2.77, 9.86, 9.04], [6.23, 7.93, 1.39], [10.79, 2.01, 3.19], [8.04, 1.11, 3.72], [4.59, 6.03, 6.24], [4.7, 10.42, 4.75], [0.39, 9.69, 7.62]]}}, "density": {"method": "The volume that VASP's r²SCAN+rVV10 gave after the learned potential's quench.", "known_error": "It was 4% from the measured density (root mean square) in 45 oxide glasses and dense films.", "g_per_cm3": 3.07}, "thermal_conductivity": {"method": "Calculated by the harmonic theory of Allen and Feldman, in r²SCAN+rVV10 without spin, by our plane-wave PAW DFT code. That relaxed the cell's atoms again at its volume, to 0.003 eV/Å, and found its force constants by perturbation theory, at 500 eV and Γ. They were interpolated to 4×4×4 wavevectors, with the long-ranged forces of the Born charges. A mode's diffusivity sums its couplings to the others by the heat flux, and we gave that sum's delta function a Gaussian's standard deviation of 1.5 meV, which is four spacings of the lower half of the modes. The modes have Bose–Einstein statistics, and the structure is frozen at every temperature. Anharmonicity, the long free paths of sound waves, any electrons' heat and a film's interfaces are left out.", "known_error": "It usually reads low, and it failed its check on films. For about 55 bulk oxide glasses at room temperature, it gave a median 0.8 of the measured value, and 0.65 to 1.1 for eight in ten. About a quarter of those were measured as diffusivities, which we multiplied by our own heat capacities. For 19 oxide and nitride films the median was 0.8 too, but that range was 0.5 to 1.6, and it predicted the changes between one laboratory's films no better than assuming none. In–Zn and In–Ga–Zn oxides read 0.45 to 0.75, and no oxide of Hf or Zr could be checked. Other temperatures are nearly unchecked, and the cold values can be much lower still, as Si₃N₄'s was at 100 K.", "at_300_k_w_per_m_k": 0.876, "along_x_y_and_z_at_300_k_w_per_m_k": [0.8, 0.97, 0.857], "by_temperature_w_per_m_k": {"100 K": 0.386, "150 K": 0.564, "200 K": 0.697, "250 K": 0.798, "300 K": 0.876, "400 K": 0.985, "500 K": 1.05, "600 K": 1.1}}, "dielectric_response": {"method": "Perturbation theory in r²SCAN+rVV10 by our DFT code, on a shifted 2×2×2 mesh, with the ions' part from the harmonic modes at Γ. One soft mode can dominate that part in a cell.", "known_error": "These weren't themselves checked against measurements. In 356 oxide cells both constants were a median 2% above those of a method in VASP, whose static constant erred by about 25% against measured oxides. That one was 1.6 to 1.8 times too high for five of nine films with much La or Zr, and only 0.4 to 0.6 of the four highest measured constants, those of Nb₂O₅, SrTa₂O₆, LaLuO₃ and a bismuth borate.", "electronic_dielectric_constant": 2.81, "static_dielectric_constant": 6.91, "mean_born_charges_e": {"La": 3.84, "N": -2.12, "O": -1.81, "Si": 3.23}}, "run_times": ["r²SCAN+rVV10 relaxation, perturbation theory with a field and Allen–Feldman sums in our DFT code (102 atoms): 416 s on 16 vCPUs (AMD EPYC)."]}